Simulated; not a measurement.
{"formula": "Ga2Ti5N3", "space_group": "R-3m", "property": "phonon-limited electrical resistivity", "method": {"name": "Harmonic phonons and their coupling to the electrons by linear response in r²SCAN, without spin–orbit coupling, and then the Boltzmann equation, whose result our own script scales to the converged plasma energy", "program": "dft", "known_error": "In our tests it gave 0.35 to 1.6 times the measured resistivities of 37 compounds, and typically 0.85 times."}, "notes": ["The mesh of phonons stands for a supercell 12 Å wide. The electrons' smearing of 0.4 eV, with which the phonons were calculated, can hide a weak charge-density wave. For the sums over the Fermi surface, the phonons and their coupling were interpolated onto a much denser mesh.", "The resistivity that is given without an axis is the inverse of the conductivity's mean over directions, the mean free path is a mean too, and the plasma energy a root mean square.", "Spin fluctuations are left out, and if they are strong here they would add to the resistivity.", "In our tests on 20 superconductors, λ in r²SCAN was typically 1.5 times the value inferred from experiment."], "caution": "Some of these results are doubtful; see the notes after them.", "structure": {"cell": {"a": 2.998, "c": 47.041}, "sites": [["Ga", "6c", 0, 0, 0.0961], ["Ti", "3a", 0, 0, 0], ["Ti", "6c", 0, 0, 0.1912], ["Ti", "6c", 0, 0, 0.283], ["N", "3b", 0, 0, 0.5], ["N", "6c", 0, 0, 0.3598]], "relaxed_in": "r²SCAN", "starting_structure": "a calculated one, made by putting other elements into a structure from the Materials Project or the Crystallography Open Database and relaxing it with the learned potential PET-OMat"}, "values": {"resistivity_300K_microohm_cm": 57, "resistivity_by_axis_300K_microohm_cm": {"a": 52, "c": 72}, "resistivity_rise_300K_percent_per_K": 0.45, "resistivity_77K_microohm_cm": 4.3, "resistivity_of_8nm_wire_along_best_of_three_axes_300K_microohm_cm": 69, "current_weighted_mean_free_path_300K_nm": 3.6, "drude_lifetime_300K_fs": 9.9, "electronic_thermal_conductivity_by_wiedemann_franz_300K_W_per_m_K": 13, "plasma_energy_eV": 2.9, "plasma_energy_by_axis_eV": {"a": 3.1, "c": 2.6}, "root_mean_square_fermi_speed_1e6_m_per_s": 0.27, "states_of_both_spins_at_fermi_level_per_eV_per_atom": 0.54, "electron_phonon_coupling_lambda": 0.55, "transport_electron_phonon_coupling": 0.53, "phonon_energy_below_which_half_of_the_transport_coupling_lies_meV": 32, "phonon_energy_below_which_half_of_the_resistivity_at_77K_lies_meV": 21}, "ground_state": {"method": "r²SCAN", "program": "dft", "energy_above_hull_meV_per_atom": 13, "magnetic_order": "none"}, "notes_on_the_results": {"notes": ["In μΩ cm, the resistivity is 1207 times the transport coupling, λ_tr, over the square of the plasma energy in eV, times 0.82 for how fully 300 K excites the phonons, and times 0.94 for the rest: the current favours the states that scatter least, and the bands change within kT of the Fermi level. The rise with temperature and the value at 77 K are by Ziman's formula, which at 77 K lay 10 to 80% above the full Boltzmann equation in our tests.", "The wire is a square one along a, the best of three directions at right angles, whose walls scatter every electron diffusely. Wires in other directions may differ: in our two tests on cubic metals, they gave up to 7% more in NiAl, and about twice as much in ReO₃.", "The mean free path isn't scaled to the converged plasma energy, and its convergence with the mesh for the Fermi surface wasn't checked. With an eighth of the points on the mesh for the Fermi surface, the resistivity comes out 1% lower, and the wire's differs by 1%. The full mesh's density of states is within 3% of the converged one. The phonons' own mesh wasn't refined. At q = (0, 0, 1.5) and q = (0.5, 0, 0.5) in the reciprocal axes of the cell that is given, where a distortion would double the primitive cell, the phonons are merely interpolated, so an instability there could be missed."]}, "run_times": {"this_property": ["r²SCAN single point, 2 runs (10 atoms): 3 s (100 k-points) and 20 s (968 k-points) on 4 vCPUs (Intel Xeon 6975P-C).", "r²SCAN relaxation (10 atoms, 361 k-points, 4 steps): 10 s on 4 vCPUs (AMD EPYC 9R45).", "r²SCAN DFPT electron–phonon coupling with its ground state, Boltzmann resistivity and Eliashberg equations (10 atoms, 432 k-points, 16-point q-mesh, 8,192-point fine k- and q-mesh): 58 min on 60 vCPUs (Intel Xeon).", "Together these used 58 vCPU-hours."]}}